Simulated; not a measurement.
{"formula": "BaHf(PO4)2", "space_group": "P-3m1", "property": "Bader charges", "method": {"name": "r²SCAN, with Bader's analysis of the density", "program": "our DFT code", "known_error": "In our tests on over 100 crystals, our DFT code's and VASP's mean charges of an element differed by 0.01 e in the median, and by about 0.3 e at most, in perchlorates, where our DFT code's match a calculation with all the electrons."}, "notes": ["A Bader charge is not an oxidation state: in a salt it's usually smaller, and in an alloy it also counts how the atoms share the space.", "Our own script averages the atoms' charges, and gives any maximum of the density on a bond between two like atoms of a non-metal or metalloid to those atoms.", "The values leave out spin–orbit coupling.", "The remaining notes are on the crystal's structure and ground state.", "The gap in r²SCAN is typically 20 to 30% too narrow, by our tests."], "values": {"mean_charges_e": {"Ba": 1.72, "Hf": 2.85, "P": 3.9, "O": -1.55}, "mean_basin_volumes_Å3": {"Ba": 24.9, "Hf": 9.8, "P": 2.8, "O": 16.8}}, "structure": {"cell": {"a": 5.263, "c": 7.517}, "sites": [["Ba", "1a", 0, 0, 0], ["Hf", "1b", 0, 0, 0.5], ["P", "2d", "1/3", "2/3", 0.256], ["O", "2d", "1/3", "2/3", 0.0559], ["O", "6i", 0.1752, 0.8248, 0.3292]], "relaxed_in": "r²SCAN", "starting_structure": "a calculated one from the Materials Cloud three-dimensional crystals database, as copied in the data set Massive Atomic Diversity"}, "ground_state": {"method": "r²SCAN", "program": "our DFT code", "energy_above_hull_meV_per_atom": 8, "magnetic_order": "none"}, "notes_on_the_results": {"notes": ["The basins leave out 3% of the cell, where the density is under 0.001 electrons per bohr³.", "The remaining notes are on the crystal's structure and ground state.", "The crystal lies 8 meV per atom above another structure of this formula, one from the Materials Project in space group C2/m."]}, "run_times": {"this_property": ["Our DFT code, r²SCAN single point with Bader charges (12 atoms, 240 k-points): 15 s on 4 vCPUs (AMD EPYC)."]}}